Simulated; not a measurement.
{"formula": "Zr4MnCu", "space_group": "P4/mcc", "property": "altermagnetism and spin splitting", "method": {"name": "r²SCAN", "program": "dft", "known_error": "Its classing of a given order agreed with a second analysis for all 137 antiferromagnets in our tests, so it is as sure as the calculated order and structure."}, "notes": ["These values belong to the calculated collinear order, which may well not be the real one, and another order would have others.", "The remaining notes are on the crystal's structure and ground state.", "r²SCAN can give a metal moments that are too large, or that the real one lacks, and can choose the wrong order."], "structure": {"cell": {"a": 6.725, "c": 5.167}, "sites": [["Zr", "8m", 0.1601, 0.3414, 0], ["Mn", "2a", 0, 0, 0.25], ["Cu", "2c", 0.5, 0.5, 0.25]], "relaxed_in": "r²SCAN", "starting_structure": "a calculated one from the Alexandria database"}, "values": {"is_altermagnet": false, "largest_spin_moment_within_a_sphere_μB": 3.07}, "ground_state": {"method": "r²SCAN", "program": "dft", "energy_above_hull_meV_per_atom": 53, "magnetic_order": "antiferromagnetic"}, "notes_on_the_results": {"notes": ["In the calculated order, spins are opposed in all of the Mn–Mn pairs at 2.58 Å. The real crystal's pattern can be another.", "It isn't an altermagnet, since a translation takes one spin's atoms to the other's, which makes the two spins' bands the same at every k-point. None of the orders that were searched is one."]}}